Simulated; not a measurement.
{"formula": "Cs2ZrSe3", "space_group": "Cmcm", "property": "orbital make-up of the electronic states", "method": {"name": "r²SCAN+rVV10, with Löwdin's projections of the states", "program": "our DFT code", "known_error": "In our tests on 61 crystals, our DFT code and VASP agreed within 0.05 eV on a centre and 1 point on a share nine times in ten, but another choice of orbitals often changes a share by 10 to 60% of itself, and typically moves a centre by 0.1 eV, or by 0.3 for an early metal's d and 0.7 for a metal's p."}, "notes": ["Our DFT code projects the states on free atoms' orbitals, made orthogonal by Löwdin's method, and our own script averages over energy, so counts and shares are approximate.", "A shell's centre is the mean energy of the middle 80% of its filled states, over all its element's atoms, and its marks are the means around their 10% and 90% points. Its count includes its share of the bonds, so a formally empty shell has one too.", "Energies are from the valence-band top, and states are counted down to −17 eV. A shell may have gaps between its marks, so its centre is a mean and needn't be a level. Weight in a distant band can pull a mark far out, and the centre too.", "The shares of the highest filled and the lowest empty state are means over any states that are degenerate with them. Those within 0.3 eV can differ, since a flatter band nearby can outweigh that state.", "The rest of the states lies in shells that aren't named, such as most elements' outer s, or in no orbital, as between the atoms. Most metals' empty p shells aren't projected on, so their neighbours' counts and shares take in part of that weight.", "The empty d shell of Cs isn't projected on, so the other atoms' shares take in part of that weight.", "These states are calculated without spin–orbit coupling, which would split Cs 5p and Se 4p.", "The remaining notes are on the crystal's structure and ground state.", "The gap in r²SCAN+rVV10 is typically 20 to 30% too narrow, by our tests."], "structure": {"cell": {"a": 13.004, "b": 9.535, "c": 7.125}, "sites": [["Cs", "8g", 0.1539, 0.1642, 0.25], ["Zr", "4c", 0, 0.5821, 0.25], ["Se", "4c", 0, 0.8426, 0.25], ["Se", "8e", 0.3612, 0, 0]], "relaxed_in": "r²SCAN+rVV10", "starting_structure": "a calculated one from the Materials Project"}, "values": {"filled_shells": {"Cs 5p": {"electrons_per_atom": 6.0, "centre_eV": -8.23, "lower_mark_eV": -8.6, "upper_mark_eV": -8.0}, "Zr 4d": {"electrons_per_atom": 2.7, "centre_eV": null, "lower_mark_eV": null, "upper_mark_eV": -1.2}, "Se 4p": {"electrons_per_atom": 4.9, "centre_eV": -1.63, "lower_mark_eV": -2.9, "upper_mark_eV": -0.5}}, "shares_within_0.3_eV_of_the_valence_band_top_percent": {"Se 4p": 91, "Zr 4d": 6, "the rest": 3}, "shares_within_0.3_eV_of_the_conduction_band_bottom_percent": {"Zr 4d": 77, "Se 4p": 11, "the rest": 12}, "shares_of_the_highest_filled_state_percent": {"Se 4p": 93, "Zr 4d": 5, "the rest": 2}, "shares_of_the_lowest_empty_state_percent": {"Zr 4d": 77, "Se 4p": 8, "the rest": 15}}, "ground_state": {"method": "r²SCAN+rVV10", "program": "our DFT code", "energy_above_hull_meV_per_atom": 0, "magnetic_order": "none"}, "notes_on_the_results": {"notes": ["Part of Zr 4d lies far down, among the s bands, which pull its lower mark down to −8.0 eV, and can pull its centre too, which comes out at −2.26 eV, so neither is given as a value.", "The highest energy at which Cs 5p holds most of the states is −7.94 eV, and the next band begins 4.25 eV above that."]}, "run_times": {"this_property": ["Our DFT code, r²SCAN+rVV10 single point with density of states (12 atoms, 4×4×4 k-mesh, 8×8×8 k-mesh for the density of states): 32 s on 16 vCPUs (AMD EPYC)."]}}